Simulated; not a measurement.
{"formula": "Na4U3NpN8", "space_group": "R-3m", "property": "band gap", "method": {"name": "HSE06, without phonons or spin–orbit coupling", "program": "dft", "known_error": "We have no test on such magnets, and in our tests on four magnetic dioxides of actinides HSE06 missed the measured gap by 0.3 eV on average."}, "notes": ["Whether the gap is direct is left open, since the calculated cell is nearly 4 copies of a smaller one, whose bands it folds together.", "HSE06 with spin–orbit coupling isn't set up here for magnets.", "The remaining notes are on the crystal's structure and ground state.", "A partly filled 5f shell has several states in r²SCAN, and a calculation can end in one that is up to 0.1 eV per atom above the lowest, with another gap and another ranking of the magnetic orders. In our tests against measurement, r²SCAN bound U₂N₃ too strongly, by 0.12 to 0.15 eV per atom, though it had UN's formation energy right.", "The ground state's moments on uranium and neptunium are the spins alone, without the orbital moments that spin–orbit coupling brings. The real moments on uranium and neptunium, and their order, may be quite different, or they may vanish.", "r²SCAN puts the filled 5f levels of uranium and neptunium too high and the empty ones too low, so the real gap may be much wider than r²SCAN's.", "The ground state's two gaps alone don't show whether spin–orbit coupling has inverted the bands.", "r²SCAN can choose the wrong magnetic order, or give one to a crystal that really has none."], "caution": "Some of these results are doubtful; see the notes after them.", "structure": {"cell": {"a": 7.035, "c": 16.824}, "sites": [["Na", "3a", 0, 0, 0], ["Na", "9e", 0.5, 0, 0], ["U", "9d", 0.5, 0, 0.5], ["Np", "3b", 0, 0, 0.5], ["N", "6c", 0, 0, 0.2288], ["N", "18h", 0.1604, 0.8396, 0.1059]], "relaxed_in": "r²SCAN", "starting_structure": "a calculated one from the Alexandria database"}, "values": {"band_gap_eV": 2.08, "gap_type": null, "least_direct_gap_eV": null, "band_gap_with_spin_orbit_eV": null}, "ground_state": {"method": "r²SCAN", "program": "dft", "energy_above_hull_meV_per_atom": 7, "band_gap_eV": 0.33, "band_gap_with_spin_orbit_eV": 0.16, "magnetic_order": "ferromagnetic", "kind_of_order_is_decided_in_this_method": false}, "notes_on_the_results": {"notes": ["HSE06's state is the lower of two that were found with the d or f orbitals filled differently, by 1 meV per atom.", "Spin–orbit coupling, which is left out, splits the 5f bands of uranium and neptunium, and may change this gap markedly.", "The remaining notes are on the crystal's structure and ground state.", "A distortion to a lower symmetry strains the crystal by up to 0.3% and shifts atoms by up to 0.06 Å, which is averaged out in the structure that is given."]}, "run_times": {"this_property": ["HSE06 single point with band energies, 2 runs (16 atoms, 3×3×3 k-mesh, bands at 5 k-points, spin-polarised): 7.0 to 22 min each on 16 vCPUs.", "PBEsol+U single point, 2 runs (16 atoms, 12 k-points, spin-polarised): 23 to 91 s each on 4 vCPUs (AMD EPYC).", "PBEsol+U search for the lowest filling of the orbitals (16 atoms, 12 k-points, spin-polarised, light settings): 2.8 min on 4 vCPUs (AMD EPYC).", "Together these used 7.9 vCPU-hours."]}}